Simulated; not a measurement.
{"material": "amorphous Fe₇₁B₁₈Zr₁₁", "nominal_atomic_percent": {"B": 18.0, "Fe": 71.0, "Zr": 11.0}, "how_its_cells_were_made": "The learned potential PET-OMat-S 1.0 cooled 4 melts of about 100 atoms (starting temperature 3000 to 3400 K) at 83 to 93 K/ps, with its pressure corrected to DFT's, to 45% of their starting temperature, and then to 300 K in a few ps. VASP, in r²SCAN at one k-point, with collinear spin from a ferromagnetic start, then relaxed each glass's atoms and volume at 0 K. So fast a quench leaves more disorder than a real glass has, and the composition may really crystallise or unmix.", "cell": "Number 3 of 4. One cell's values scatter about the glass's.", "atoms_in_the_cell": {"B": 18, "Fe": 71, "Zr": 11}, "structure": {"method": "A learned potential's quench, relaxed in r²SCAN by VASP.", "cubic_cell_side_angstrom": 10.578, "positions_angstrom": {"B": [[3.86, 9.55, 8.85], [7.62, 3.45, 0.46], [1.32, 3.45, 1.19], [6.3, 6.4, 9.63], [8.56, 9.74, 6.42], [10.1, 8.88, 2.51], [2.07, 1.16, 7.75], [7.3, 8.74, 5.78], [8.33, 10.2, 10.2], [9.15, 6.88, 10.57], [0.51, 0.59, 7.45], [2.35, 6.11, 8.73], [5.29, 1.22, 1.51], [0.14, 1.59, 3.63], [4.41, 0.21, 4.59], [2.2, 8.87, 6.04], [9.48, 4.84, 7.61], [1.65, 3.82, 6.03]], "Fe": [[0.35, 7.2, 1.06], [4.3, 5.15, 3.53], [7.19, 5.0, 7.07], [4.61, 5.93, 8.59], [4.9, 10.25, 0.16], [7.04, 10.33, 1.22], [2.9, 5.34, 6.89], [0.23, 2.66, 7.07], [2.58, 6.74, 2.37], [10.23, 10.37, 0.82], [4.92, 3.89, 7.29], [1.56, 9.06, 1.76], [4.89, 7.48, 3.28], [6.26, 7.9, 1.23], [10.1, 2.79, 2.04], [8.68, 8.62, 1.05], [3.6, 3.57, 5.16], [3.78, 7.88, 7.46], [3.08, 9.16, 3.97], [1.12, 4.46, 8.31], [6.36, 7.24, 7.52], [3.23, 0.34, 2.4], [8.92, 5.03, 4.8], [3.14, 4.38, 1.72], [5.29, 8.74, 5.34], [2.75, 2.94, 7.42], [2.45, 10.36, 10.45], [9.11, 9.05, 4.54], [9.84, 4.67, 0.37], [8.84, 1.71, 0.36], [7.41, 5.57, 0.58], [0.05, 6.31, 9.1], [8.27, 5.98, 8.99], [2.1, 2.85, 3.17], [0.13, 9.44, 6.38], [8.17, 4.1, 2.41], [3.4, 2.15, 0.83], [4.61, 2.05, 3.42], [3.15, 7.12, 5.13], [2.01, 9.76, 7.97], [5.05, 5.97, 5.83], [9.04, 0.3, 2.83], [6.16, 4.19, 9.52], [0.68, 10.16, 3.65], [6.67, 2.35, 7.62], [7.07, 6.79, 4.95], [8.74, 2.45, 4.04], [1.33, 7.4, 7.29], [9.84, 0.86, 5.47], [3.85, 8.54, 1.38], [0.58, 5.0, 2.49], [2.43, 7.8, 9.98], [0.28, 5.34, 6.2], [7.15, 1.94, 2.25], [2.0, 5.14, 4.4], [8.63, 3.52, 9.03], [5.32, 10.02, 2.87], [5.0, 8.05, 9.71], [8.63, 3.12, 6.36], [3.91, 10.16, 6.59], [1.73, 5.4, 0.13], [6.44, 5.76, 2.82], [1.19, 1.19, 1.77], [6.59, 1.7, 10.2], [7.16, 8.69, 3.36], [0.17, 3.4, 4.64], [7.56, 8.19, 9.63], [4.68, 6.01, 0.74], [5.56, 3.59, 1.43], [3.43, 4.09, 9.62], [4.82, 1.73, 6.08]], "Zr": [[0.72, 7.53, 4.38], [10.36, 8.96, 9.25], [8.87, 6.67, 2.7], [8.81, 0.89, 8.12], [6.38, 3.69, 4.7], [6.25, 9.87, 7.91], [4.2, 1.48, 8.87], [7.01, 0.54, 5.0], [0.87, 2.08, 9.72], [2.08, 1.1, 5.32], [9.07, 7.27, 6.77]]}}, "density": {"method": "The volume that VASP's r²SCAN gave after the learned potential's quench.", "known_error": "Against 31 measured amorphous metals it was 3% high on average, and its root-mean-square error in a change was 9%.", "g_per_cm3": 7.24}}